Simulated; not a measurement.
{"formula": "TmAu3Al7", "space_group": "R-3c", "property": "relaxed structure and formation energy", "method": {"name": "r²SCAN", "program": "our DFT code", "known_error": "On compounds of trivalent lanthanides with 4f in the core in our tests, it missed measured volumes by 1.5% and five formation enthalpies by 0.1 eV per atom on average. Its competing phases and elements may have used one too. Put on one zero, their energies agreed within 0.13 meV per atom in nine of ten, but about one magnetic run in fifty ended in another state."}, "notes": ["A learned potential took the relaxation's first steps, and DFT finished it. No distortion of lower symmetry was looked for, except any that an order of spins or orbitals brings, so the crystal may be unstable against one.", "The values with spin–orbit coupling rest on a further run, with no atom moved. All the others leave it out. The coupling's change in the states at the Fermi level is from a coarse mesh of k-points, which in our tests left it up to 0.06 per eV per atom off.", "The hull is built from a list of measured and predicted phases of these elements, in the same method. Most of those were relaxed by a learned potential and then loosely by DFT, which in a few left the potential's cell as it was.", "The states at the Fermi level are averaged over about 0.1 eV.", "A label such as Al1 counts that element's sites, in the structure's order.", "The formation energy is relative to hcp Tm (taken without spin, though weak 5d moments would lower it by about 25 meV per atom), fcc Au and fcc Al.", "Our list of phases has no other structure of this formula, so none was compared.", "Tm is calculated as trivalent, with its 4f electrons held in the core, so their moment and levels are left out. Its PAW file is pslibrary's, regenerated with an added f projector that was set by agreement with VASP.", "Holding 4f in the core leaves false steps in formation energy from one lanthanide to the next. The energy above the hull mostly cancels these steps. A frozen 4f shell overstates the lanthanides' contraction. In our r²SCAN tests against measured cells, insulators' volumes were typically 2% too large with Pr or Nd and 1 to 2% too small with Dy to Tm, against 0.5% too large with Y, La or Lu.", "Its values with spin–orbit coupling are our DFT code's without it, plus the changes that VASP finds in r²SCAN, since our DFT code can't add it with our PAW files that hold 4f electrons in the core."], "values": {"formation_energy_eV_per_atom": -0.549, "energy_above_hull_meV_per_atom": 0, "band_gap_eV": 0.0, "states_at_fermi_level_per_eV_per_atom": 0.18, "unenhanced_sommerfeld_coefficient_mJ_per_K2_per_mol_of_atoms": 0.42, "density_g_per_cm3": 8.1, "volume_Å3_per_atom": 17.67, "magnetic_order_without_4f_moments": "none", "formation_energy_with_spin_orbit_eV_per_atom": -0.551, "band_gap_with_spin_orbit_eV": 0.0, "states_at_fermi_level_with_spin_orbit_per_eV_per_atom": 0.18, "dimensions_of_bonding": 3, "is_polar": false, "nearest_neighbours_Å": {"Au–Al": 2.57, "Tm–Au": 3.22}, "neighbours": {"Tm": "6 Au at 3.22 Å and 12 Al (6 at 3.29 and 6 at 3.35 Å)", "Au": "7 Al at 2.57 to 2.65 Å and 2 Tm at 3.22 Å", "Al1": "3 Au at 2.62 Å and 6 Al at 2.86 Å", "Al2": "3 Au (1 at 2.57, 1 at 2.58 and 1 at 2.65 Å), 5 Al (2 at 2.79, 2 at 2.86 and 1 at 2.87 Å) and 2 Tm at 3.29 and 3.35 Å"}, "lowest_mixture_of_other_formulas": [{"formula": "AuAl2", "space_group": "Fm-3m", "share_of_atoms": 0.662, "formation_energy_eV_per_atom": -0.483, "structure_is_from": "the Materials Project"}, {"formula": "Tm3Au4Al7", "space_group": "C2/m", "share_of_atoms": 0.182, "formation_energy_eV_per_atom": -0.735, "structure_is_from": "Alexandria"}, {"formula": "TmAl2", "space_group": "Fd-3m", "share_of_atoms": 0.156, "formation_energy_eV_per_atom": -0.573, "structure_is_from": "the Materials Project"}], "energy_above_that_mixture_meV_per_atom": -6}, "measured": ["Measured at an unlisted temperature: a = 7.998 Å and c = 20.922 Å (Latturner et al., Journal of Solid State Chemistry 170, 48, 2003; COD 1534436). The relaxed volume is 0.6% larger. In the measured cell, the relaxed fractional coordinates put every atom within 0.03 Å of its measured place.", "Measured: volume 17.56 Å³/atom (diffraction)."], "structure": {"cell": {"a": 8.026, "c": 20.908}, "sites": [["Tm", "6b", 0, 0, 0], ["Au", "18e", 0.3261, 0, 0.25], ["Al", "6a", 0, 0, 0.25], ["Al", "36f", 0.0099, 0.2052, 0.1372]], "relaxed_in": "r²SCAN", "before_relaxation": {"source": "a measured one from the Crystallography Open Database", "space_group": "R-3c", "cell": {"a": 7.998, "c": 20.922}, "sites": [["Tm", "6b", 0, 0, 0], ["Au", "18e", 0.3263, 0, 0.25], ["Al", "6a", 0, 0, 0.25], ["Al", "36f", 0.0107, 0.2082, 0.1372]]}}, "notes_on_the_results": {"notes": ["The relaxed crystal is itself among the listed phases, one from the Materials Project, and the Materials Project or the COD lists a sample in its space group.", "No lower state came from starting with parallel spins."]}, "run_times": {"relaxation_and_ground_state": ["The learned potential PET-OMat, first guess at the structure, which DFT may not use (22 atoms): 8 s on 4 vCPUs (Intel Xeon).", "Our DFT code, r²SCAN single point, 2 runs (22 atoms): 18 s (3×3×3 k-mesh, spin-polarised) and 18 s (108 k-points, light settings) on 4 vCPUs (AMD EPYC).", "Our DFT code, r²SCAN single point, 3 runs (22 atoms): from 8 s (108 k-points, spin-polarised, light settings) to 12 s (6×6×6 k-mesh) on 16 vCPUs (AMD EPYC), summing to 29 s.", "Our DFT code, r²SCAN relaxation (22 atoms, 100 k-points, 5 steps): 14 s on 16 vCPUs (AMD EPYC).", "Our DFT code, r²SCAN single point with band energies (22 atoms, 5×5×5 k-mesh, bands at 65 k-points): 16 s on 16 vCPUs (AMD EPYC)."]}}